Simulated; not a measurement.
{"formula": "CrSi2", "space_group": "Fddd", "property": "band gap under pressure", "method": {"name": "r²SCAN, from cells of slightly less and more volume with the shape and atoms relaxed, at 0 K", "program": "dft", "known_error": "In our tests of r²SCAN on nine mostly stiff crystals without moments, the gap's dE/d ln V was on average 1.0 eV from the measured one and its dE/dP 7 meV per GPa, though a soft crystal's error per GPa can be many times that."}, "notes": ["The remaining notes are on the crystal's structure and ground state.", "r²SCAN puts the magnetic metals Cr, Fe and Co too low in energy beside many of their compounds, so one that has been made can seem unstable, most of all where that element is among its competing phases.", "In an intermetallic compound, boride, carbide or silicide of a transition metal, the gap in r²SCAN can be too wide as well as too narrow."], "caution": "The crystal's structure or ground state is in some doubt; see the notes after the results.", "structure": {"origin_choice": 2, "cell": {"a": 4.349, "b": 7.585, "c": 8.412}, "sites": [["Cr", "8a", 0.125, 0.125, 0.125], ["Si", "16f", 0.125, 0.4575, 0.125]], "relaxed_in": "r²SCAN", "starting_structure": "a calculated one from the Alexandria database"}, "values": {"gap_slope_with_pressure_meV_per_GPa": 7.4, "gap_slope_with_log_volume_eV": -1.59, "least_direct_gap_slope_with_log_volume_eV": -1.9, "hydrostatic_bulk_modulus_GPa": 215}, "measured": ["Measured on CrSi2 (P6222): bulk modulus 172 GPa (single crystal)."], "ground_state": {"method": "r²SCAN", "program": "dft", "energy_above_hull_meV_per_atom": 63, "band_gap_eV": 0.12, "magnetic_order": "none"}, "notes_on_the_results": {"notes": ["With 1% less and more volume (steps of 0.01 in ln V), and the shape and atoms relaxed, the pressure changes by +2.20 and −2.10 GPa, which is a bulk modulus of 215 GPa. Each 1% of volume changes a by 0.31%, b by 0.40% and c by 0.29%.", "The r²SCAN gap changes by +16 meV when squeezed and by −16 meV when stretched, so dE/d ln V is −1.59 eV and dE/dP is 7.4 meV per GPa.", "The least direct gap changes by +19 meV when squeezed and by −19 meV when stretched, so its dE/d ln V is −1.90 eV and its dE/dP is 8.8 meV per GPa.", "The remaining notes are on the crystal's structure and ground state.", "The crystal lies 63 meV per atom above another structure of this formula, one from the Materials Project in space group I4/mmm.", "Another structure of this formula, a measured one (COD 1532201) in space group P6_422, lies 42 meV per atom below the crystal."]}, "run_times": {"this_property": ["r²SCAN relaxation in a fixed cell, 8 runs (6 atoms, 9×9×9 k-mesh): from 3 s (1 step) to 9 s (3 steps) on 16 vCPUs (AMD EPYC), summing to 50 s.", "r²SCAN single point with band energies, 3 runs (6 atoms, 7×7×7 k-mesh, bands at 267 k-points): 9 to 10 s each on 4 vCPUs (AMD EPYC), summing to 28 s.", "Together these used 15 vCPU-minutes."]}}